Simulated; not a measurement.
{"formula": "LiAlO2", "space_group": "P4_12_12", "property": "elastic stiffness", "method": {"name": "r²SCAN, from the stresses under strains of about 1% with the atoms relaxed, at 0 K", "program": "dft", "known_error": "In our tests of r²SCAN on semiconductors and insulators without moments, the bulk modulus was typically 6% from the measured one (167 crystals), and the shear modulus 4%, mostly too high (57)."}, "notes": ["The constants are the independent ones, in Voigt's notation, with x along a and y in the plane of a and b.", "The first three moduli are a polycrystal's, as Hill's means of Reuss's and Voigt's bounds, and they give the sound speeds and the Debye temperature. The hydrostatic bulk modulus is a single crystal's, in the limit of zero pressure. The minimum conductivity is Cahill's estimate of what vibrations alone would carry in the same solid fully disordered, at high temperature, and isn't the crystal's.", "An elastically stable crystal can still have unstable vibrations.", "The remaining notes are on the crystal's structure and ground state.", "A real form can lie above another if it is made at high pressure or temperature. DFT can also misrank two forms, as r²SCAN puts rutile above anatase, and hcp Co above bcc.", "The gap in r²SCAN is typically 20 to 30% too narrow, by our tests."], "values": {"bulk_modulus_GPa": 101, "shear_modulus_GPa": 54.7, "young_modulus_GPa": 139, "poisson_ratio": 0.27, "elastically_stable": true, "elastic_constants_GPa": {"C11": 146, "C12": 74.2, "C13": 72.3, "C33": 181, "C44": 64.8, "C66": 67.0}, "density_g_per_cm3": 2.63, "hydrostatic_bulk_modulus_GPa": 100, "bulk_modulus_bounds_GPa": [100, 101], "shear_modulus_bounds_GPa": [53.0, 56.3], "universal_anisotropy_index": 0.32, "bulk_over_shear_modulus": 1.84, "young_moduli_along_x_y_z_GPa": [99.6, 99.6, 134], "linear_compressibilities_along_x_y_z_per_TPa": [3.7, 3.7, 2.56], "longitudinal_sound_speed_km_per_s": 8.12, "transverse_sound_speed_km_per_s": 4.56, "mean_sound_speed_km_per_s": 5.07, "debye_temperature_K": 692, "minimum_lattice_thermal_conductivity_W_per_m_K": 2.0}, "measured": ["Measured on LiAlO2 (phase not stated): Debye temperature 676 K (calorimetric, low-temperature heat capacity).", "Measured: density 2.55 g/cm³ (γ).", "Measured: density 2.605 g/cm³ (γ)."], "structure": {"cell": {"a": 5.161, "c": 6.244}, "sites": [["Li", "4a", 0.1864, 0.1864, 0], ["Al", "4a", 0.8245, 0.8245, 0], ["O", "8b", 0.1646, 0.792, 0.9786]], "relaxed_in": "r²SCAN", "starting_structure": "a measured one from the Crystallography Open Database"}, "ground_state": {"method": "r²SCAN", "program": "dft", "energy_above_hull_meV_per_atom": 11, "magnetic_order": "none"}, "notes_on_the_results": {"notes": ["The remaining notes are on the crystal's structure and ground state.", "The crystal lies 11 meV per atom above another structure of this formula, a measured one (COD 9009880) in space group R-3m."]}, "run_times": {"this_property": ["r²SCAN relaxation in a fixed cell for the elastic constants, 4 runs (16 atoms, 108 k-points): from 23 s to 44 s (both of those: 5 steps) on 16 vCPUs (Intel Xeon), summing to 2.0 min.", "r²SCAN relaxation in a fixed cell for the elastic constants (16 atoms, 108 k-points, 1 step): 8 s on 4 vCPUs (Intel Xeon).", "Together these used 33 vCPU-minutes."]}}